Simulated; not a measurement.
{"formula": "C4H6N2OS", "space_group": "P2_12_12_1", "property": "refractive index and optical absorption", "method": {"name": "r²SCAN+rVV10 by independent particles, moved to HSE06's gap, without excitons, local fields, phonons or spin–orbit coupling", "program": "dft", "known_error": "In our tests on three crystals of molecules or rare-gas atoms the refractive index was 6 to 9% too high, partly because their relaxed cells are denser than the measured ones."}, "notes": ["The onsets rest on HSE06's gap, which is too narrow in such crystals, and leave out excitons, which lower a real edge and so take back much of that error, or reverse it. In our two tests, that gap lay 0.3 and 0.4 eV above the measured edge of absorption.", "The remaining notes are on the crystal's structure and ground state.", "In a crystal of molecules, the gap in r²SCAN+rVV10 was typically 35 to 45% narrower than by G₀W₀ in our tests."], "values": {"refractive_index_at_long_wavelengths": 1.73, "electronic_permittivity": 3.01, "refractive_index_at_589_nm": 1.77, "refractive_index_at_589_nm_by_polarisation": {"along a": 1.74, "along b": 1.79, "along c": 1.77}, "birefringence_at_long_wavelengths": 0.043, "birefringence_at_589_nm": 0.045, "abbe_number": 32, "onset_of_direct_absorption_at_1_per_μm_eV": 4.95, "onset_above_band_gap_eV": 0.01, "onset_of_direct_absorption_at_10_per_μm_eV": 5.05, "direct_absorption_at_589_nm_per_μm": 0, "efficiency_of_an_ideal_solar_cell_0.5_μm_thick_by_direct_absorption_percent": 0.0}, "structure": {"cell": {"a": 6.5, "b": 8.799, "c": 9.662}, "sites": [["C", "4a", 0.0604, 0.1552, 0.3701], ["C", "4a", 0.0883, 0.1634, 0.511], ["C", "4a", 0.1635, 0.5795, 0.6407], ["C", "4a", 0.2221, 0.0185, 0.9375], ["H", "4a", 0.0416, 0.7159, 0.1986], ["H", "4a", 0.0194, 0.2393, 0.5853], ["H", "4a", 0.1195, 0.5209, 0.7356], ["H", "4a", 0.219, 0.4989, 0.5634], ["H", "4a", 0.2075, 1.0029, 0.2225], ["H", "4a", 0.2192, 0.3347, 0.1599], ["O", "4a", 0.1347, 0.2826, 0.8246], ["N", "4a", 0.1826, 0.0388, 0.3247], ["N", "4a", 0.224, 0.0529, 0.5524], ["S", "4a", 0.0533, 0.1767, 0.9328]], "relaxed_in": "r²SCAN+rVV10", "starting_structure": "a measured one from the Crystallography Open Database"}, "ground_state": {"method": "r²SCAN+rVV10", "program": "dft", "energy_above_hull_meV_per_atom": 268, "magnetic_order": "none"}, "notes_on_the_results": {"notes": ["Every transition is moved up by 0.93 eV, which makes the least direct gap 4.95 eV, as in HSE06. That is also its band gap, to within 0.02 eV.", "The transition across r²SCAN+rVV10's least direct gap, at Γ, is weak: its Kane energy 2|p|²/m is 0.67 eV, as a mean over polarisations (0.00 along a, 2.0 along b and 0.00 along c). The first transition at that point whose mean Kane energy is 1 eV or more lies 0.90 eV higher. But absorption is strong just above that gap, so the transition across the least direct gap doesn't describe the edge.", "Some polarisation reaches 1 per μm at 4.95 eV, and at 5.06 eV all of them do, a spread of 0.11 eV. By axis, it is first reached at 5.01 eV along a, 4.95 eV along b and 5.06 eV along c.", "Up to 12 eV, the mean ε₂, smoothed by 0.1 eV, has 5 peaks, of which the lowest in energy and the most prominent are 3.0 at 5.3 eV, 1.9 at 6.0 eV, 3.0 at 7.0 eV and 2.6 at 8.7 eV.", "The remaining notes are on the crystal's structure and ground state.", "Its volume ends 8% smaller than in the measured structure from which it began. The calculation leaves out thermal and zero-point expansion."]}, "run_times": {"this_property": ["HSE06 single point with band energies (56 atoms, 12 k-points, bands at 7 k-points): 37 s on 16 vCPUs (AMD EPYC).", "r²SCAN+rVV10 single point with independent-particle optics (56 atoms, 36 k-points, 18-point k-mesh for the optics, 223 bands, k·p interpolation between the k-points): 37 s on 16 vCPUs (AMD EPYC).", "r²SCAN+rVV10 single point with independent-particle optics (56 atoms, 36 k-points, 1 k-point for the optics, 85 empty bands): 30 s on 16 vCPUs (AMD EPYC).", "Together these used 28 vCPU-minutes."]}}